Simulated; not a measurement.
{"formula": "ScPt2Si3", "space_group": "C2/m", "property": "plasma frequency and Fermi velocity", "method": {"name": "r²SCAN", "program": "The DFT code and BoltzTraP2 26.3.1", "known_error": "In our tests on 28 metals, its plasma frequencies missed the measured ones by 13% in the median and were mostly too high, most of all in the magnets Fe and FeSn, at 1.7 and 2.6 times the measured."}, "notes": ["BoltzTraP2 interpolated the bands from 763 irreducible k-points. The sums over the Fermi surface are at 300 K, without spin–orbit coupling. The plasma frequency is Drude's, unscreened. All electrons are taken to have one mean free path λ, which isn't calculated. Correlations that make electrons heavier are left out."], "values": {"plasma_frequency_eV": 3.1, "rms_fermi_velocity_1e5_m_per_s": 3.87, "resistivity_times_mean_free_path_1e-16_ohm_m2": 22.1, "lowest_plasma_frequency_eV": 2.08, "highest_plasma_frequency_eV": 3.63, "resistivity_times_mean_free_path_along_best_axis_1e-16_ohm_m2": 14.9, "resistivity_times_mean_free_path_along_worst_axis_1e-16_ohm_m2": 53.7}, "structure": {"cell": {"a": 5.67, "b": 5.603, "c": 12.69, "beta": 102.82}, "sites": [["Sc", "4i", 0.1526, 0, 0.7956], ["Pt", "4g", 0, 0.2505, 0], ["Pt", "4i", 0.4153, 0, 0.304], ["Si", "4i", 0.3076, 0, 0.117], ["Si", "8j", 0.1719, 0.2167, 0.4074]], "relaxed_in": "r²SCAN", "starting_structure": "a calculated one from the Alexandria database"}, "ground_state": {"method": "r²SCAN", "program": "dft", "energy_above_hull_meV_per_atom": 39, "magnetic_order": "none"}, "notes_on_the_results": {"notes": ["The plasma frequency is 3.63 eV at 4° from a, 3.36 along b and 2.08 at 4° from the normal to the ab plane, with a root mean square of 3.10. On their own k-mesh, these sums have 0.40 states per eV and atom at the Fermi level.", "The resistivity times λ is 14.9 × 10⁻¹⁶ Ω m² at 2° from a, 20.1 along b and 53.7 at 2° from the normal to the ab plane, with a harmonic mean of 22.1."]}, "run_times": {"this_property": ["r²SCAN single point with band energies, 5 runs (12 atoms, 300 k-points): from 11 s (bands at 112 k-points) to 21 s (bands at 763 k-points) on 16 vCPUs (AMD EPYC), summing to 81 s.", "BoltzTraP2, band interpolation and Boltzmann transport, 3 runs (12 atoms, 6 bands): from 4 s (112 irreducible k-points) to 6 s (763 irreducible k-points) on 4 vCPUs (AMD EPYC), summing to 14 s.", "Together these used 23 vCPU-minutes."]}}